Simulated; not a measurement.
{"formula": "LaNb3O9", "space_group": "C2/m", "property": "vacancy", "of": {"defect": "La vacancy", "charge": 0}, "method": {"name": "r²SCAN supercell, relaxed in a fixed cell", "program": "dft", "known_error": "In 25 pure metals the vacancy's energy was 0.3 eV from the measured one on average and up to 1.1 eV off, and five vacancies other than O's in compounds with a gap were 0.2 to 1.1 eV too low; no alloy or metallic compound was checked, and of magnetic compounds only two oxides, whose O vacancies were 0.3 and 0.9 eV too high."}, "notes": ["Only the neutral defect was calculated, though in a crystal with a gap a charged one may cost less.", "The remaining notes are on the crystal's structure and ground state.", "The gap in r²SCAN is typically 20 to 30% too narrow, by our tests."], "caution": "The crystal's structure or ground state is in some doubt; see the notes after the results.", "values": {"formation_energy_with_its_atom_put_in_its_element_eV": null, "element_as": null, "change_of_net_moment_muB": null}, "structure": {"cell": {"a": 16.696, "b": 5.537, "c": 9.747, "beta": 125.32}, "sites": [["La", "4i", 0.1695, 0, 0.0001], ["Nb", "4i", 0.0885, 0, 0.2489], ["Nb", "4i", 0.2412, 0, 0.7294], ["Nb", "4i", 0.4287, 0, 0.2601], ["O", "2a", 0, 0, 0], ["O", "2d", 0, 0.5, 0.5], ["O", "4i", 0.166, 0, 0.4947], ["O", "4i", 0.324, 0, 0.0041], ["O", "8j", 0.0093, 0.2386, 0.7679], ["O", "8j", 0.1641, 0.2432, 0.2298], ["O", "8j", 0.1734, 0.2488, 0.768]], "relaxed_in": "r²SCAN", "starting_structure": "a calculated one from the Materials Project"}, "ground_state": {"method": "r²SCAN", "program": "dft", "energy_above_hull_meV_per_atom": 26, "magnetic_order": "none"}, "notes_on_the_results": {"notes": ["Its energy isn't settled. The crystal itself has a lower form, into which the defect lets it relax. With the atom put back, the supercell of 104 atoms relaxes to 3 meV per atom under the crystal, or 0.33 eV in all. There O has moved furthest, by 0.29 Å, and to within 0.1 Å the space group is P1. In a supercell of 104 atoms that repeats every 11.1 Å, the calculation gave 12.51 eV for the vacancy, against double hcp La (space group P6_3/mmc). The vacancy is set against the supercell relaxed without it, which lies 0.33 eV under the undistorted crystal. The cell's net moment changed by 1.00 μB. A lone vacancy's energy in this crystal may be very different, so nothing here counts as a value. A learned potential (PET-OMat) finds the crystal itself ready to distort, as DFT does, so DFT started from the undistorted crystal. There was no general search for other minima, and one may be lower. Eight further starting structures for DFT had a new bond between two of the vacancy's anions, or one anion moved into the empty site. One of the second kind gave the lowest form. Its lead over the other forms may include the crystal's own gain.", "The remaining notes are on the crystal's structure and ground state.", "The crystal lies 26 meV per atom above another structure of this formula, one from Alexandria in space group P2_1/m."]}, "run_times": {"this_property": ["The learned potential PET-OMat, relaxations of a supercell with a vacancy (103 atoms, 1 defect position): 3.0 min on 16 vCPUs (Intel Xeon).", "r²SCAN relaxation in a fixed cell, 19 runs (6 k-points): from 69 s (103 atoms, 8 steps) to 4.9 min (103 atoms, spin-polarised, 22 steps) on 16 vCPUs (AMD EPYC), summing to 48 min.", "r²SCAN single point, 24 runs: from 8 s (26 atoms, 64 k-points) to 2.5 min (103 atoms, 16 k-points, spin-polarised) on 16 vCPUs (AMD EPYC), summing to 27 min.", "r²SCAN single point (26 atoms, 24 k-points): 14 s on 4 vCPUs (AMD EPYC).", "Together these used 21 vCPU-hours.", "Its runs, timed or not, include those on the perfect crystal, but not any shared ones behind its element's energy."]}}